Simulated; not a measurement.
{"formula": "La4PtS7", "space_group": "C2/m", "property": "optical response and colour of a metal", "method": {"name": "r²SCAN", "program": "dft", "known_error": "In our tests on 21 metals, its reflectance near 633 nm missed the measured one by 4 percentage points in the median, but by 19 to 28 in copper, TiN and AuAl₂, and in an earlier test by 38 in VN."}, "notes": ["The spectrum is that of independent particles, without local fields or spin–orbit coupling. The free electrons' damping isn't calculated, but taken as 0.1 eV. The transitions between bands are smeared by 0.1 eV, and their lifetimes, which would smooth peaks and dips, are left out.", "A reflectance is a flat surface's at normal incidence, and the colour is that of its mirror reflection in daylight. They and ε are means over polarisations. The film is free-standing and has that mean ε, and the sunlight is AM1.5G. The sphere is far smaller than the wavelength, and a value for a range is a mean over photon energy.", "The lowest plasmon is taken as the first energy at which ε₁ rises through zero with an ε₂ under 2, or under 5 if that zero is sharp. The strongest peak of energy loss can lie far higher."], "caution": "Some of these results are doubtful; see the notes after them.", "structure": {"cell": {"a": 15.488, "b": 4.698, "c": 10.883, "beta": 130.85}, "sites": [["La", "4i", 0.2773, 0, 0.6727], ["La", "4i", 0.4112, 0, 0.2196], ["Pt", "2a", 0, 0, 0], ["S", "2b", 0, 0.5, 0], ["S", "4i", 0.0683, 0, 0.2669], ["S", "4i", 0.2198, 0, 0.8638], ["S", "4i", 0.3632, 0, 0.447]], "relaxed_in": "r²SCAN", "starting_structure": "a calculated one from the Open Quantum Materials Database"}, "values": {"unscreened_plasma_energy_of_free_electrons_eV": 2.14, "least_unscreened_plasma_energy_over_polarisations_eV": 0.14, "polarisation_of_plasmon_and_onset": "in the direction in which the crystal conducts best", "lowest_plasmon_eV": 1.31, "interband_onset_eV": 0.97, "width_of_clear_window_above_plasmon_eV": 0.09, "reflectance_percent": {"450 nm": 27, "550 nm": 22, "633 nm": 20, "650 nm": 20}, "permittivity_at_633_nm": {"ε1": 7.0, "ε2": 1.0}, "interband_ε2": {"0.5 eV": 0.31, "0.75 eV": 0.46, "1 eV": 1.2, "1.25 eV": 0.94, "1.5 eV": 1.1, "2 eV": 0.97, "3 eV": 2.9, "5 eV": 8.0}, "colour_CIELAB": {"L*": 54, "a*": 0, "b*": -7, "C*": 7}, "sunlight_absorbed_by_an_opaque_piece_percent": 73, "daylight_through_a_10_nm_film_percent": 79, "width_of_hyperbolic_range_eV": 0.86, "absorption_of_a_small_sphere_in_water_um2_per_um3": {"400 to 700 nm": 3.2, "700 to 1350 nm": 7.1}, "mean_interband_ε2_from_800_to_2500_nm": 0.82}, "ground_state": {"method": "r²SCAN", "program": "dft", "energy_above_hull_meV_per_atom": 113, "magnetic_order": "none"}, "notes_on_the_results": {"notes": ["The free electrons' plasma energy is 2.14 eV (3.7 along b, 0.2 at 11° from c and 0.1 at 52° from a). The plasmon is given for light polarised in the direction in which the crystal conducts best. With the transitions between bands, the lowest plasmon lies at 1.31 eV, where that polarisation's ε₁ rises through zero and ε₂, with the free electrons' part, is 1.6.", "Up to 8 eV, the mean ε₂ of the transitions between bands has local peaks of 1.3 at 1.1 eV, 1.3 at 1.6 eV and 9.1 at 5.7 eV. For light polarised in the direction in which the crystal conducts best, the ε₂ of the transitions between bands first reaches 1 at 0.97 eV. It stays under 1 from the plasmon up to 1.40 eV, which is a clear window of 0.09 eV, less than the transitions are smeared by.", "At 633 nm, by axis, ε is 4.4 + 1.5i along b, 7.6 + 0.47i at 12° from a and 8.9 + 1.0i at 29° from c. Depending on the polarisation, the reflectance runs from 14 to 25%, a contrast of 11 points.", "Between 0.5 and 5 eV, a small sphere of it in water absorbs with its most prominent peak at 1.10 eV, where its cross-section for each volume is 16 μm² per μm³ and ε is −3.1 + 2.4i for the polarisation that absorbs most. By 5 eV that cross-section has risen further, to 31. The sphere's plasmon needs ε₁ near −3.5 and a small ε₂.", "From 0.3 eV, the lowest energy that is looked at, to 1.16 eV the crystal is hyperbolic: ε₁ is negative for one polarisation and positive for another, and in both larger in size than ε₂. The loss matters least at 0.69 eV, where ε is −20 + 4.4i along b and 7.1 + 0.26i at 21° from a. Its upper end is set by the negative ε₁, and just beyond it ε is −2.1 + 2.1i along b.", "Its free electrons move almost only along one direction. Such a metal often opens a gap by a Peierls distortion, which needs a larger cell or less symmetry than the relaxation allows. r²SCAN misplaces the f levels of La, so the transitions from or to them are unreliable."]}, "run_times": {"this_property": ["r²SCAN single point with independent-particle optics (12 atoms, 225 k-points, 189 bands, k·p interpolation between the k-points): 74 s on 16 vCPUs (AMD EPYC)."]}}